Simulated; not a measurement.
{"formula": "C18H14O", "space_group": "P2_1", "property": "spin–orbit splittings at the band edges", "method": {"name": "r²SCAN with spin–orbit coupling", "program": "dft", "known_error": "In our tests on 11 semiconductors with no atom heavier than tellurium, r²SCAN's split-off energies were typically 5% under the measured ones (in Carrier and Wei, arXiv:cond-mat/0403409), while its gaps are usually too narrow, and its spin splittings have had only one test against measurement (Sakano et al., arXiv:1205.3005)."}, "notes": ["The bands, and so the gap, were made self-consistent with spin–orbit coupling, with no atom moved.", "Coordinates of k are in the reciprocal axes of the conventional cell.", "The remaining notes are on the crystal's structure and ground state.", "In a crystal of molecules, the gap in r²SCAN+rVV10 was typically 35 to 45% narrower than by G₀W₀ in our tests."], "values": {"r²SCAN_gap_without_the_coupling_eV": 2.69, "r²SCAN_gap_with_the_coupling_eV": 2.69, "valence_top_at": "zone-boundary point k = (0.5, 0.5, −0.5)", "conduction_bottom_at": "Γ", "valence_spin_splitting_meV": 0, "conduction_spin_splitting_meV": 0, "conduction_spin_splitting_coefficient_α_eV_Å": "under 0.05"}, "structure": {"cell": {"a": 10.306, "b": 4.701, "c": 13.619, "beta": 98.23}, "sites": [["C", "2a", 0.0074, 0.0098, 0.218], ["C", "2a", 0.028, 0.4492, 0.6878], ["C", "2a", 0.0394, 0.0821, 0.3966], ["C", "2a", 0.0657, 0.3602, 0.8712], ["C", "2a", 0.107, 0.2041, 0.2104], ["C", "2a", 0.1303, 0.255, 0.6787], ["C", "2a", 0.1383, 0.2758, 0.3876], ["C", "2a", 0.1714, 0.3393, 0.2946], ["C", "2a", 0.2024, 0.4966, 0.9006], ["C", "2a", 0.2199, 0.0905, 0.6738], ["C", "2a", 0.2939, 0.3085, 0.9596], ["C", "2a", 0.3213, 0.8948, 0.664], ["C", "2a", 0.3244, 0.7581, 0.5728], ["C", "2a", 0.3696, 0.1417, 0.004], ["C", "2a", 0.419, 0.8324, 0.7441], ["C", "2a", 0.4215, 0.5608, 0.5624], ["C", "2a", 0.4823, 0, 0.3581], ["C", "2a", 0.4836, 0.1367, 0.2675], ["H", "2a", 0.0025, 0.0396, 0.0147], ["H", "2a", 0.0132, 0.0321, 0.469], ["H", "2a", 0.0797, 0.1386, 0.8503], ["H", "2a", 0.1359, 0.2482, 0.1384], ["H", "2a", 0.1895, 0.375, 0.4539], ["H", "2a", 0.1909, 0.6958, 0.9402], ["H", "2a", 0.2483, 0.4918, 0.2871], ["H", "2a", 0.2428, 0.5525, 0.8331], ["H", "2a", 0.2497, 0.8097, 0.511], ["H", "2a", 0.4178, 0.9403, 0.8144], ["H", "2a", 0.4057, 0.8478, 0.3667], ["H", "2a", 0.423, 0.4542, 0.492], ["H", "2a", 0.4072, 0.0928, 0.2061], ["H", "2a", 0.439, -0.0058, 0.0404], ["O", "2a", 0.0051, 0.8509, 0.047]], "relaxed_in": "r²SCAN+rVV10", "starting_structure": "a measured one from the Crystallography Open Database"}, "ground_state": {"method": "r²SCAN+rVV10", "program": "dft", "energy_above_hull_meV_per_atom": 279, "magnetic_order": "none"}, "notes_on_the_results": {"notes": ["Without the coupling, neither edge is a threefold level that lies clear of the other bands, so no split-off energy is given.", "Spins at the valence edge: the band's two branches lie within 1 meV of each other. At the zone-boundary point k = (0.5, 0.5, −0.5) the level is fourfold, or nearly, so no one linear coefficient describes it.", "Spins at the conduction edge: the band's two branches lie within 1 meV of each other. Near Γ they have no splitting that is linear in k, or one with a coefficient under 0.05 eV Å."]}, "run_times": {"this_property": ["r²SCAN single point, 2 runs (66 atoms): 7 s (16 k-points) and 43 s (70 k-points) on 16 vCPUs.", "r²SCAN single point with band energies, 3 runs (66 atoms, 16 k-points): from 19 s (bands at 10 k-points) to 55 s (bands at 56 k-points) on 16 vCPUs (Intel Xeon), summing to 1.7 min.", "r²SCAN+SOC single point with band energies (66 atoms, 16 k-points, with a search for the band edges over many further k-points): 3.0 min on 16 vCPUs (Intel Xeon).", "Together these used 89 vCPU-minutes."]}}